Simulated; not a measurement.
{"formula": "CsDyS2", "space_group": "P6_3/mmc", "property": "band gap under pressure", "method": {"name": "r²SCAN+rVV10, from cells of slightly less and more volume with the shape and atoms relaxed, at 0 K", "program": "our DFT code", "known_error": "In our tests of r²SCAN on nine mostly stiff crystals without moments, the gap's dE/d ln V was on average 1.0 eV from the measured one and its dE/dP 7 meV per GPa, though a soft crystal's error per GPa can be many times that; none of those tests used our PAW files with 4f in the core."}, "notes": ["With 4f held in the core, the band edges are those of the other electrons, and the real crystal may have a 4f level between them.", "The remaining notes are on the crystal's structure and ground state.", "Dy is calculated as trivalent, with its 4f electrons held in the core, so their moment and levels are left out. Its PAW file is pslibrary's, regenerated with an added f projector that was set by agreement with VASP.", "The gap in r²SCAN+rVV10 is usually too narrow, but the 4f levels that are left out, above all Pr's and Tb's, can really lie inside a wide gap, and make the real one narrower still."], "caution": "Some of these results are doubtful; see the notes after them.", "structure": {"cell": {"a": 4.051, "c": 16.008}, "sites": [["Cs", "2c", "1/3", "2/3", 0.25], ["Dy", "2a", 0, 0, 0], ["S", "4f", "1/3", "2/3", 0.5916]], "relaxed_in": "r²SCAN+rVV10", "starting_structure": "a calculated one from the Materials Project"}, "values": {"gap_slope_with_pressure_meV_per_GPa": -38.4, "gap_slope_with_log_volume_eV": 1.85, "least_direct_gap_slope_with_log_volume_eV": null, "hydrostatic_bulk_modulus_GPa": 48.1}, "ground_state": {"method": "r²SCAN+rVV10", "program": "our DFT code", "energy_above_hull_meV_per_atom": 0, "band_gap_eV": 2.48, "magnetic_order_without_4f_moments": "none"}, "notes_on_the_results": {"notes": ["With 2% less and more volume (steps of 0.02 in ln V), and the shape and atoms relaxed, the pressure changes by +1.00 and −0.92 GPa, which is a bulk modulus of 48.1 GPa. Each 1% of volume changes a by 0.35% and c by 0.31%.", "The r²SCAN+rVV10 gap changes by −38 meV when squeezed and by +36 meV when stretched, so dE/d ln V is 1.85 eV and dE/dP is −38.4 meV per GPa.", "The least direct gap changes by −47 meV when squeezed and by +36 meV when stretched. Those make no single slope. The squeezed side alone gives a dE/d ln V of 2.36 eV and the stretched side 1.78, and neither counts as a result."]}, "run_times": {"this_property": ["Our DFT code, r²SCAN+rVV10 relaxation in a fixed cell, 5 runs (8 atoms, 243 k-points): from 6 s (1 step) to 12 s (3 steps) on 16 vCPUs (AMD EPYC), summing to 44 s.", "Our DFT code, r²SCAN+rVV10 single point with band energies, 3 runs (8 atoms, 72 k-points, bands at 27 k-points): 9 to 10 s each on 4 vCPUs (AMD EPYC), summing to 29 s.", "Together these used 14 vCPU-minutes."]}}